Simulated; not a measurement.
{"material": "amorphous SiO₂/largely crystalline HfO₂ with an oxide layer of 75% Ba and 25% Ti", "family": "dipole layers between amorphous silica and largely crystalline hafnia", "design": {"dopant": "Ba", "codopant": "Ti", "share": 25}, "added_cations_1e14_per_cm2": {"Ba": 5.44, "Ti": 1.81}, "method": "Learned potentials made this structure. NEP89 quenched the two films, and PET-MAD relaxed them, and then, with every mass set to 25 u, melted the middle of the stack at 5000 K, held it at 3200 K for 4.5 ps, cooled it to 1400 K in 9 ps and then to 100 K, and relaxed it. r²SCAN at 500 eV (PAW, Γ point, dipole correction) then relaxed it for up to 12 steps, towards 0.12 eV/Å. Atoms tagged 0 stayed where the potentials put them, and those tagged 2 moved as one body. The undoped stacks' and crystalline oxides' values were calculated beforehand in the DFT code, with the same PAW files. A threshold shift is the vacuum step of a blank, which is the same stack with a layer of HfO₂, less this stack's.", "check_against_measurements": "This method missed its check: for six elements, differences between mean shifts were 0.32 V off, where 0.25 was allowed and predicting no change gives 0.44. That supports a large change's direction, and not its size. The other quantities are unchecked. No measured shift was compared for Ba. Measured with Ti alone, in other stacks: about +0.25 V for 1 nm of its oxide (Maeng et al., Applied Physics Letters 96, 082905, 2010).", "limits": "There is no silicon channel, gate metal or fixed charge, and the layer was put at the interface by hand. The potentials have no explicit long-range electrostatics. PET-MAD's energies favour large dipoles more than r²SCAN's do, so it probably exaggerates differences between layers. The slab's free faces can set its gap. The melt's height is fixed by an assumed volume for each oxide, which the added thickness mostly repeats.", "note": "This is one small glass. Its step scatters from glass to glass by 0.6 to 1.2 V, depending on the layer, so only the mean of many is a prediction. A state's shares are as the DFT code divides it among the atoms, and another division would give other shares.", "zero_of_the_shifts": "The blank only adds HfO₂ to HfO₂, which should shift nothing, yet its vacuum step lies 0.26 ± 0.05 V from that of the stack with no layer, for an unknown cause. So the zero of these shifts is unsure by about that much, and those from the blank were mostly more negative than the measured ones.", "threshold_shift_of_all_cells_V": {"mean": -1.033, "standard_error": 0.081, "cells": 127, "mean_from_the_stack_with_no_layer": -0.768}, "r2SCAN": {"vacuum_step_hafnia_less_silica_eV": 0.423, "slab_gap_eV": 2.841, "highest_filled_state_shares": {"O": 0.95, "Si": 0.0, "Hf": 0.05, "Ba": 0.0, "Ti": 0.0}, "lowest_empty_state_shares": {"O": 0.2, "Si": 0.01, "Hf": 0.01, "Ba": 0.0, "Ti": 0.78}, "threshold_shift_V": -1.389, "largest_force_left_eV_per_angstrom": 0.108, "dopants": {"Ba": {"effective_coordination_number": 5.4, "oxygen_bond_angstrom": 2.677, "share_of_its_oxygens_on_Si": 0.48, "share_of_its_oxygens_on_Hf": 0.7}, "Ti": {"effective_coordination_number": 4.19, "oxygen_bond_angstrom": 1.853, "share_of_its_oxygens_on_Si": 0.67, "share_of_its_oxygens_on_Hf": 0.33}}, "Si_O_Si_bridges": 41, "oxygens_on_one_Si": 14, "O_O_bonds": 0}, "HSE06_on_that_structure": {"vacuum_step_hafnia_less_silica_eV": 0.388, "slab_gap_eV": 4.139}, "structure_from_the_learned_potentials": {"cell_angstrom": [10.5, 10.5, 30.0], "elements": "O Si Si Si O O O Si O O O O O O O Si O O Si Si O O Si O O Si O O Si O Si O Si O Si O O O Si O O O O O Si Si O O O Si O O O O Si O O Si O O O O O Si O Si O Si Si Si O O O O Hf O O O Hf Hf O Hf O Hf Hf O O Hf O O O O Hf O O O O Hf Hf O O O Hf O O Hf O O O O Hf O Hf Hf O O Hf Hf Hf O O O O O O O O O Hf O O Hf Hf Hf Hf O O O O Hf O O O O Ba O Ba O O O O O Ba Ti Ba Ti O O Ba Ba O O", "tags": "000101011001010100111011011100010111100000010000100101010111101011000101121212111112222212121112122222221121222112121211212212111121221211222111111111111111111111", "positions_angstrom": [[7.743, 0.365, 5.83], [9.655, 6.299, 8.449], [7.18, 1.645, 6.705], [9.779, 7.967, 11.026], [1.966, 5.513, 6.032], [2.45, 3.304, 9.963], [10.245, 7.582, 7.664], [1.872, 9.564, 10.597], [2.118, 0.737, 10.971], [6.762, 8.245, 5.636], [7.498, 1.3, 8.283], [0.113, 2.511, 10.943], [8.402, 5.485, 7.798], [5.952, 8.837, 12.639], [0.429, 5.288, 8.37], [8.594, 0.82, 13.993], [3.124, 0.401, 7.056], [3.268, 7.054, 7.794], [3.068, 5.91, 13.659], [1.198, 2.012, 17.066], [5.544, 4.116, 11.305], [9.973, 4.476, 6.078], [4.776, 5.524, 11.352], [2.612, 8.861, 11.777], [5.882, 6.712, 7.623], [9.825, 3.084, 12.24], [8.442, 8.512, 11.768], [6.956, 10.12, 10.424], [1.796, 0.036, 7.926], [5.55, 1.588, 6.506], [4.544, 6.226, 8.381], [4.056, 7.234, 13.935], [3.195, 3.532, 8.473], [9.29, 6.891, 9.902], [3.174, 3.053, 14.838], [1.904, 2.864, 15.842], [1.352, 0.445, 16.761], [1.057, 1.199, 8.821], [6.973, 10.341, 8.832], [4.412, 6.795, 5.496], [4.245, 4.676, 7.999], [9.366, 8.758, 5.644], [4.045, 2.17, 8.582], [3.339, 5.55, 12.09], [7.913, 9.271, 6.225], [8.308, 4.665, 6.401], [7.144, 5.593, 5.597], [2.264, 9.379, 8.972], [9.883, 7.157, 15.024], [2.872, 6.86, 6.217], [5.365, 10.351, 8.474], [4.69, 6.352, 9.974], [7.734, 9.245, 7.873], [0.224, 9.202, 10.581], [6.051, 6.814, 6.011], [10.167, 2.45, 17.276], [7.751, 3.126, 6.375], [7.249, 9.552, 11.932], [9.434, 10.11, 14.558], [1.598, 6.301, 14.161], [0.034, 7.118, 12.158], [1.903, 3.441, 7.461], [9.593, 1.917, 13.332], [0.908, 4.65, 6.938], [8.355, 3.582, 11.737], [5.628, 7.464, 13.482], [0.64, 10.018, 6.955], [0.274, 8.526, 6.464], [4.538, 0.976, 7.624], [1.419, 2.002, 10.18], [1.712, 7.989, 5.826], [7.515, 0.382, 12.799], [2.144, 2.354, 18.439], [2.29, 5.79, 22.683], [2.88, 2.082, 20.616], [10.263, 2.295, 22.476], [7.328, 4.464, 16.593], [2.29, 9.291, 22.686], [2.308, 4.485, 18.931], [4.935, 5.509, 20.356], [4.492, 2.561, 15.681], [7.359, 7.166, 19.071], [8.353, 5.549, 13.651], [3.756, 9.29, 24.083], [6.42, 0.547, 22.981], [7.536, 2.298, 22.684], [5.008, 5.796, 22.499], [6.42, 7.545, 22.981], [4.462, 0.877, 19.938], [5.051, 0.544, 24.456], [3.544, 4.655, 14.563], [7.866, 4.047, 24.5], [8.678, 9.726, 20.707], [5.828, 5.972, 18.669], [1.898, 3.842, 20.884], [7.533, 9.296, 22.686], [6.469, 7.222, 14.801], [3.756, 2.289, 24.083], [9.013, 2.295, 24.064], [10.305, 7.545, 24.43], [7.865, 0.548, 24.499], [10.261, 5.794, 22.476], [3.755, 5.79, 24.081], [5.008, 9.295, 22.5], [1.096, 7.49, 20.936], [6.217, 2.34, 19.754], [2.608, 7.539, 24.499], [6.825, 0.558, 20.883], [2.608, 4.04, 24.499], [5.051, 7.541, 24.456], [1.176, 0.54, 22.964], [0.115, 7.241, 18.409], [0.783, 6.649, 16.646], [1.176, 4.04, 22.961], [1.656, 0.638, 20.894], [2.608, 0.54, 24.504], [6.446, 2.821, 15.955], [9.013, 5.794, 24.063], [9.109, 3.983, 18.122], [3.214, 6.11, 19.61], [10.306, 4.042, 24.432], [8.77, 7.742, 20.579], [10.304, 0.545, 24.432], [5.051, 4.044, 24.457], [5.971, 7.494, 20.8], [5.009, 2.297, 22.5], [4.212, 3.603, 19.565], [7.771, 7.542, 17.157], [10.222, 6.32, 20.209], [4.434, 8.917, 18.684], [2.291, 2.289, 22.685], [8.127, 6.23, 15.716], [1.175, 7.541, 22.961], [9.012, 9.294, 24.064], [5.405, 9.48, 20.242], [7.535, 5.795, 22.684], [2.032, 8.159, 16.409], [6.304, 4.037, 20.888], [7.866, 7.544, 24.498], [6.42, 4.046, 22.982], [10.261, 9.295, 22.476], [0.274, 4.614, 19.134], [8.454, 5.535, 19.328], [8.049, 2.666, 19.158], [3.968, 0.51, 17.258], [7.193, 9.283, 19.251], [4.309, 6.932, 16.857], [9.859, 10.303, 19.414], [5.904, 6.262, 12.36], [9.709, 5.218, 16.552], [3.049, 2.178, 13.52], [0.142, 4.305, 12.904], [4.605, 1.644, 11.781], [10.287, 6.01, 13.521], [8.832, 10.353, 17.15], [7.089, 4.493, 12.662], [7.681, 1.43, 15.218], [6.079, 1.902, 17.714], [1.686, 9.163, 19.169], [1.376, 9.428, 14.207], [6.432, 3.504, 13.906], [2.213, 5.369, 17.133]]}, "structure_after_r2SCAN": {"cell_angstrom": [10.5, 10.5, 30.0], "elements": "O Si Si Si O O O Si O O O O O O O Si O O Si Si O O Si O O Si O O Si O Si O Si O Si O O O Si O O O O O Si Si O O O Si O O O O Si O O Si O O O O O Si O Si O Si Si Si O O O O Hf O O O Hf Hf O Hf O Hf Hf O O Hf O O O O Hf O O O O Hf Hf O O O Hf O O Hf O O O O Hf O Hf Hf O O Hf Hf Hf O O O O O O O O O Hf O O Hf Hf Hf Hf O O O O Hf O O O O Ba O Ba O O O O O Ba Ti Ba Ti O O Ba Ba O O", "tags": "000101011001010100111011011100010111100000010000100101010111101011000101121212111112222212121112122222221121222112121211212212111121221211222111111111111111111111", "positions_angstrom": [[7.743, 0.365, 5.83], [9.655, 6.299, 8.449], [7.18, 1.645, 6.705], [9.891, 7.956, 11.032], [1.966, 5.513, 6.032], [2.475, 3.314, 9.953], [10.245, 7.582, 7.664], [1.953, 9.558, 10.603], [2.267, 0.722, 10.918], [6.762, 8.245, 5.636], [7.498, 1.3, 8.283], [0.207, 2.424, 10.956], [8.402, 5.485, 7.798], [6.11, 8.885, 12.698], [0.429, 5.288, 8.37], [8.804, 0.796, 13.963], [3.124, 0.401, 7.056], [3.268, 7.054, 7.794], [3.336, 5.876, 13.656], [1.597, 1.966, 16.992], [5.781, 4.164, 11.203], [9.973, 4.476, 6.078], [4.985, 5.545, 11.317], [2.724, 8.83, 11.741], [5.882, 6.712, 7.623], [9.993, 3.084, 12.244], [8.551, 8.481, 11.779], [7.021, 10.081, 10.412], [1.796, 0.036, 7.926], [5.55, 1.588, 6.506], [4.544, 6.226, 8.381], [4.285, 7.221, 13.915], [3.195, 3.532, 8.473], [9.341, 6.899, 9.905], [3.479, 3.039, 14.749], [2.218, 2.842, 15.745], [1.747, 0.401, 16.672], [1.057, 1.199, 8.821], [6.973, 10.341, 8.832], [4.412, 6.795, 5.496], [4.245, 4.676, 7.999], [9.366, 8.758, 5.644], [4.045, 2.17, 8.582], [3.572, 5.505, 12.088], [7.913, 9.271, 6.225], [8.308, 4.665, 6.401], [7.144, 5.593, 5.597], [2.264, 9.379, 8.972], [10.187, 7.127, 14.972], [2.872, 6.86, 6.217], [5.365, 10.351, 8.474], [4.766, 6.376, 9.954], [7.734, 9.245, 7.873], [0.299, 9.223, 10.595], [6.051, 6.814, 6.011], [10.569, 2.394, 17.235], [7.751, 3.126, 6.375], [7.393, 9.559, 11.931], [9.654, 10.077, 14.485], [1.853, 6.228, 14.12], [0.227, 7.094, 12.089], [1.903, 3.441, 7.461], [9.762, 1.964, 13.375], [0.908, 4.65, 6.938], [8.556, 3.604, 11.68], [5.849, 7.462, 13.473], [0.64, 10.018, 6.955], [0.274, 8.526, 6.464], [4.538, 0.976, 7.624], [1.505, 1.969, 10.18], [1.712, 7.989, 5.826], [7.74, 0.408, 12.733], [2.581, 2.318, 18.323], [2.786, 5.758, 22.621], [3.358, 2.048, 20.589], [10.759, 2.263, 22.415], [7.591, 4.482, 16.46], [2.787, 9.259, 22.624], [2.75, 4.423, 18.868], [5.392, 5.485, 20.303], [4.792, 2.453, 15.533], [7.822, 7.134, 19.017], [8.609, 5.556, 13.589], [4.252, 9.257, 24.022], [6.917, 0.514, 22.92], [8.032, 2.265, 22.622], [5.504, 5.763, 22.438], [6.917, 7.512, 22.92], [4.932, 0.844, 19.889], [5.547, 0.511, 24.394], [3.876, 4.648, 14.558], [8.363, 4.014, 24.438], [9.154, 9.684, 20.669], [6.29, 5.944, 18.626], [2.35, 3.808, 20.817], [8.029, 9.264, 22.625], [6.72, 7.188, 14.764], [4.252, 2.257, 24.022], [9.509, 2.262, 24.002], [10.801, 7.513, 24.369], [8.361, 0.515, 24.437], [10.758, 5.762, 22.415], [4.251, 5.757, 24.02], [5.504, 9.263, 22.438], [1.571, 7.429, 20.862], [6.629, 2.32, 19.707], [3.104, 7.507, 24.438], [7.302, 0.539, 20.815], [3.104, 4.008, 24.438], [5.548, 7.509, 24.395], [1.672, 0.508, 22.903], [0.509, 7.188, 18.363], [1.128, 6.567, 16.609], [1.672, 4.007, 22.9], [2.16, 0.591, 20.826], [3.104, 0.507, 24.443], [6.72, 2.818, 15.892], [9.509, 5.761, 24.002], [9.551, 3.959, 18.081], [3.687, 6.06, 19.486], [10.803, 4.009, 24.37], [9.235, 7.697, 20.535], [10.8, 0.512, 24.37], [5.548, 4.011, 24.396], [6.439, 7.458, 20.733], [5.505, 2.264, 22.439], [4.655, 3.558, 19.507], [8.157, 7.531, 17.092], [10.663, 6.263, 20.202], [4.9, 8.882, 18.634], [2.787, 2.256, 22.624], [8.419, 6.211, 15.667], [1.672, 7.508, 22.9], [9.508, 9.262, 24.002], [5.883, 9.452, 20.181], [8.031, 5.763, 22.623], [2.375, 8.071, 16.342], [6.767, 4.012, 20.818], [8.362, 7.512, 24.437], [6.917, 4.013, 22.921], [10.757, 9.262, 22.415], [0.712, 4.564, 19.076], [8.898, 5.491, 19.278], [8.431, 2.612, 19.011], [4.368, 0.454, 17.21], [7.671, 9.25, 19.205], [4.678, 6.866, 16.884], [10.332, 10.258, 19.381], [6.114, 6.314, 12.294], [10.024, 5.16, 16.463], [3.294, 2.276, 13.369], [0.375, 4.286, 12.844], [4.842, 1.724, 11.691], [10.542, 5.99, 13.48], [9.214, 10.441, 17.158], [7.323, 4.539, 12.607], [7.895, 1.373, 15.194], [6.386, 1.936, 17.648], [2.124, 9.092, 19.104], [1.596, 9.342, 14.224], [6.684, 3.514, 13.821], [2.577, 5.308, 17.07]]}, "run_times": ["melt and quench of 2 cells with the learned potential PET-MAD, 64 runs (162 atoms): 2,388 to 5,431 s each on 4 vCPUs (AMD EPYC, Intel Xeon).", "r²SCAN relaxation, 127 runs (162 atoms): 102 to 823 s each on 16 vCPUs (AMD EPYC, Intel Xeon).", "HSE06 single point, 4 runs (162 atoms): 502 to 1,070 s each on 16 vCPUs (AMD EPYC, Intel Xeon)."]}